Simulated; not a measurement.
{"formula": "Y2Au3InAl4", "space_group": "P-4m2", "property": "relaxed structure and formation energy", "method": {"name": "r²SCAN", "program": "our DFT code", "known_error": "On alloys and other crystals with few anions or none in our tests, it missed measured formation enthalpies by 0.05 eV per atom and volumes by 1.5% on average. Its competing phases and elements may have used any of our builds. Put on one zero, their energies agreed within 0.13 meV per atom in nine of ten, but about one magnetic run in fifty ended in another state."}, "notes": ["A learned potential took the relaxation's first steps, and DFT finished it. No distortion of lower symmetry was looked for, except any that an order of spins or orbitals brings, so the crystal may be unstable against one.", "The values with spin–orbit coupling rest on a further run, with no atom moved. All the others leave it out. In our tests on six compounds, our DFT code and VASP differed by 0.01 eV per atom on average in the coupling's effect on the formation energy.", "The hull is built from a list of measured and predicted phases of these elements, in the same method. Most of those were relaxed by a learned potential and then loosely by DFT, which in a few left the potential's cell as it was.", "In our tests the cohesive energies of 22 transition metals missed by 0.4 eV per atom on average, and a compound carries its elements' errors in proportion.", "The states at the Fermi level are averaged over about 0.1 eV.", "A label such as Au1 counts that element's sites, in the structure's order.", "Our list of phases has no other structure of this formula, so none was compared."], "values": {"formation_energy_eV_per_atom": -0.703, "energy_above_hull_meV_per_atom": 21, "cohesive_energy_eV_per_atom": 4.23, "band_gap_eV": 0.0, "states_at_fermi_level_per_eV_per_atom": 0.31, "unenhanced_sommerfeld_coefficient_mJ_per_K2_per_mol_of_atoms": 0.74, "density_g_per_cm3": 8.23, "volume_Å3_per_atom": 19.99, "magnetic_order": "none", "formation_energy_with_spin_orbit_eV_per_atom": -0.734, "band_gap_with_spin_orbit_eV": 0.0, "states_at_fermi_level_with_spin_orbit_per_eV_per_atom": 0.32, "dimensions_of_bonding": 3, "is_polar": false, "nearest_neighbours_Å": {"Au–Al": 2.43, "In–Al": 2.69, "Y–Al": 3.25}, "neighbours": {"Y": "8 Al (4 at 3.25 and 4 at 3.41 Å), 6 Au (4 at 3.26 and 2 at 3.54 Å) and 2 In at 3.54 Å", "Au1": "4 Al at 2.69 Å, 4 In at 3.02 Å and 4 Y at 3.54 Å [distorted cuboctahedron]", "Au2": "5 Al (1 at 2.43 and 4 at 2.57 Å) and 4 Y at 3.26 Å", "In": "4 Al at 2.69 Å, 4 Au at 3.02 Å and 4 Y at 3.54 Å [distorted cuboctahedron]", "Al1 and Al2": "4 Au at 2.57 Å, 4 Al at 3.02 Å and 4 Y at 3.41 Å [distorted cuboctahedron]", "Al3": "3 Au (1 at 2.43 and 2 at 2.69 Å), 2 In at 2.69 Å and 4 Y at 3.25 Å"}, "lowest_mixture_of_other_formulas": [{"formula": "Y4Au9Al13", "space_group": "P-6m2", "share_of_atoms": 0.52, "formation_energy_eV_per_atom": -0.708, "structure_is_by_analogy": true}, {"formula": "Y3Au4Al7", "space_group": "C2/m", "share_of_atoms": 0.28, "formation_energy_eV_per_atom": -0.75, "structure_is_from": "Alexandria"}, {"formula": "YAuIn", "space_group": "P-62m", "share_of_atoms": 0.12, "formation_energy_eV_per_atom": -0.868, "structure_is_from": "the Materials Project"}, {"formula": "YIn3", "space_group": "Pm-3m", "share_of_atoms": 0.08, "formation_energy_eV_per_atom": -0.528, "structure_is_from": "the Materials Project"}], "energy_above_that_mixture_meV_per_atom": 21}, "structure": {"cell": {"a": 4.27, "c": 10.965}, "sites": [["Y", "2g", 0, 0.5, 0.2573], ["Au", "1a", 0, 0, 0], ["Au", "2g", 0, 0.5, 0.6299], ["In", "1b", 0.5, 0.5, 0], ["Al", "1c", 0.5, 0.5, 0.5], ["Al", "1d", 0, 0, 0.5], ["Al", "2g", 0, 0.5, 0.8514]], "relaxed_in": "r²SCAN", "before_relaxation": {"source": "a calculated one from the Alexandria database", "space_group": "P-4m2", "cell": {"a": 4.293, "c": 11.07}, "sites": [["Y", "2g", 0, 0.5, 0.2551], ["Au", "1a", 0, 0, 0], ["Au", "2g", 0, 0.5, 0.6302], ["In", "1b", 0.5, 0.5, 0], ["Al", "1c", 0.5, 0.5, 0.5], ["Al", "1d", 0, 0, 0.5], ["Al", "2g", 0, 0.5, 0.8514]]}}, "notes_on_the_results": {"notes": ["The formation energy is relative to hcp Y (ferromagnetic in r²SCAN, unlike the real metal; the moments lower that metal by about 40 meV per Y atom), fcc Au, tetragonal In and fcc Al.", "No lower state came from starting with parallel or opposed spins."]}, "run_times": {"relaxation_and_ground_state": ["The learned potential PET-MAD, first guess at the structure, which DFT may not use (10 atoms): 14 s on 4 vCPUs (AMD EPYC).", "Our DFT code, r²SCAN single point, 8 runs (10 atoms): from 13 s (192 k-points, light settings) to 40 s (192 k-points, spin-polarised, light settings) on 4 vCPUs, summing to 2.9 min.", "Our DFT code, r²SCAN single point, 4 runs (20 atoms, spin-polarised, light settings): from 16 s (98 k-points) to 24 s (96 k-points) on 16 vCPUs (AMD EPYC), summing to 79 s.", "Our DFT code, r²SCAN relaxation (10 atoms, 196 k-points, 5 steps): 9 s on 16 vCPUs (AMD EPYC).", "Our DFT code, r²SCAN single point with band energies (10 atoms, 256 k-points, bands at 121 k-points): 11 s on 16 vCPUs (AMD EPYC).", "Our DFT code, r²SCAN single point with density of states (10 atoms, 147 k-points, 1,176-point k-mesh for the density of states): 7 s on 16 vCPUs (AMD EPYC).", "Our DFT code, r²SCAN+SOC single point with density of states (10 atoms, 147 k-points, 1,176-point k-mesh for the density of states): 32 s on 16 vCPUs (AMD EPYC).", "Together these used 49 vCPU-minutes."]}}